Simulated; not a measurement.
{"formula": "La12AgIn3", "space_group": "P4/mmm", "property": "magnetic ground state among collinear orders", "method": {"name": "r²SCAN", "program": "dft", "known_error": "On metals with no moment on V to Ni or in an f shell in our tests, it told rightly whether a magnet has a net moment or is an antiferromagnet in 4 of 7, gave moments to 7 of 18 that have no magnetic order, and made weak magnets' moments several times too large. Its competing phases and elements may have used any of our builds. Put on one zero, their energies agreed within 0.13 meV per atom in nine of ten, but about one magnetic run in fifty ended in another state."}, "notes": ["The moments are spins alone, and a site's is that within a sphere whose radius is about 0.4 of its atom's shortest bond.", "A label such as La1 counts that element's sites, in the structure's order.", "The polarisation is averaged over about 0.1 eV."], "caution": "Some of these results are doubtful; see the notes after them.", "structure": {"cell": {"a": 5.086, "c": 20.014}, "sites": [["La", "1a", 0, 0, 0], ["La", "1b", 0, 0, 0.5], ["La", "2g", 0, 0, 0.2441], ["La", "4i", 0, 0.5, 0.1212], ["La", "4i", 0, 0.5, 0.3733], ["Ag", "1c", 0.5, 0.5, 0], ["In", "1d", 0.5, 0.5, 0.5], ["In", "2h", 0.5, 0.5, 0.246]], "relaxed_in": "r²SCAN", "starting_structure": "a calculated one from the Alexandria database"}, "values": {"magnetic_order": "ferrimagnetic", "kind_of_order_is_decided_in_this_method": false, "net_moment_μB_per_formula_unit": 0.37, "magnetisation_T": 0.008, "site_moments_μB": {"La1": 0.2, "La2": 0.2, "La3": -0.15, "La5": 0.03}, "spin_polarisation_at_fermi_level_percent": 4, "list_of_orders": [{"order": "spins opposed in all of the La1–La3 pairs at 4.89 Å and none of the La2–La3 pairs at 5.12 Å (0.2 μB on only half of the La)", "energy_meV_per_magnetic_atom": -1.1}, {"order": "the ground state's order (spins opposed in all of the La1–La3 pairs at 4.89 Å and all of the La2–La3 pairs at 5.12 Å)", "energy_meV_per_magnetic_atom": 0}, {"order": "no moments", "energy_meV_per_magnetic_atom": 3.7}]}, "ground_state": {"method": "r²SCAN", "program": "dft", "energy_above_hull_meV_per_atom": 38}, "notes_on_the_results": {"notes": ["By their coarse meshes of k-points, the list's energies can be several meV off.", "The magnetic order is undecided, since the lowest states are too close to rank with confidence. One of them has a net moment of 1.3 μB per formula unit, and the values are for another. Spins are opposed in all of the La1–La3 pairs at 4.89 Å and in none of the La1–La1 pairs at 5.09 Å. DFT often gives a metal weak moments that the real one lacks, so this one's may not be real.", "This is the lowest state found from 14 collinear starts. The list's distances and energies, per magnetic atom, are from rougher runs with fewer k-points, on the structure relaxed from parallel spins. The differences below zero are too small for those runs to tell, and the lowest had no final run. Some spins of a parallel start turned over by themselves, so there is no relaxed parallel state to compare with. The atoms that count as magnetic here are 1/3 of the La."]}}